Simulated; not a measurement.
{"formula": "KMnCl3", "space_group": "P4/mbm", "property": "altermagnetism and spin splitting", "method": {"name": "r²SCAN+U (U = 1.7 eV on Mn)", "program": "dft", "known_error": "Its classing of a given order agreed with a second analysis for all 137 antiferromagnets in our tests, so it is as sure as the calculated order and structure."}, "notes": ["The remaining notes are on the crystal's structure and ground state.", "In our tests on five chlorides and bromides, the gap in r²SCAN with a U was up to 1.5 eV too narrow.", "r²SCAN+U can choose the wrong magnetic order, or give one to a crystal that really has none."], "caution": "The crystal's structure or ground state is in some doubt; see the notes after the results.", "structure": {"cell": {"a": 6.979, "c": 5.142}, "sites": [["K", "2c", 0, 0.5, 0.5], ["Mn", "2a", 0, 0, 0], ["Cl", "2b", 0, 0, 0.5], ["Cl", "4g", 0.1939, 0.6939, 0]], "relaxed_in": "r²SCAN+U (U = 1.7 eV on Mn)", "starting_structure": "a calculated one from the Materials Cloud three-dimensional crystals database, as copied in the data set Massive Atomic Diversity"}, "values": {"is_altermagnet": false, "largest_spin_moment_within_a_sphere_μB": 4.47, "best_other_order_less_best_altermagnet_meV_per_magnetic_atom": -10}, "measured": ["Measured on KMnCl3 (β, Pnma): ordered moment 3.78 μB (for Mn, spiral magnetic structure).", "Measured on KMnCl3 (orthorhombic, Pnma): ordered moment 3.78 μB (for Mn, 1.4 K)."], "ground_state": {"method": "r²SCAN+U", "program": "dft", "energy_above_hull_meV_per_atom": 10, "magnetic_order": "antiferromagnetic"}, "notes_on_the_results": {"notes": ["In the calculated order, spins are opposed in all of the Mn–Mn pairs at 4.93 Å and in all at 5.14 Å. The real crystal's pattern can be another.", "It isn't an altermagnet, since a translation takes one spin's atoms to the other's, which makes the two spins' bands the same at every k-point. Of the orders that were searched, the best altermagnet lies 10 meV per Mn higher. That compares the best order of each sort on the structure and k-points of the search's rougher runs, and so leaves out what each gains by relaxing.", "The remaining notes are on the crystal's structure and ground state.", "The crystal lies 10 meV per atom above another structure of this formula, one from the Materials Project in space group Pnma."]}}